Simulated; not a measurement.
{"formula": "NbZnGa2", "space_group": "P4/mmm", "property": "electric field gradients and quadrupole couplings", "method": {"name": "r²SCAN", "program": "dft", "known_error": "In our tests on 74 crystals, 83 quadrupole couplings of various elements lay typically 10% from the measured ones, and within 25% four times in five, though small ones can be far off."}, "notes": ["The gradients are for atoms at rest. Vzz is the tensor's principal value of largest size. A coupling is the size of eQVzz/h, for the isotope's tabulated quadrupole moment Q (Stone, IAEA, INDC(NDS)-0833, 2021)."], "caution": "Some of these results are doubtful; see the notes after them.", "values": {"sites": {"Nb": {"Vzz_1e21_V_per_m2": 0.94, "asymmetry": 0.0, "isotope": "93Nb", "quadrupole_coupling_size_MHz": 7.28, "highest_NQR_line_MHz": 1.21}, "Zn": {"Vzz_1e21_V_per_m2": 4.25, "asymmetry": 0.0, "isotope": "67Zn", "quadrupole_coupling_size_MHz": 12.5, "highest_NQR_line_MHz": 3.76}, "Ga": {"Vzz_1e21_V_per_m2": 7.34, "asymmetry": 0.41, "Vzz_axis": "at right angles to c", "isotope": "69Ga", "quadrupole_coupling_size_MHz": 30.4, "highest_NQR_line_MHz": 15.6}}}, "structure": {"cell": {"a": 3.985, "c": 3.862}, "sites": [["Nb", "1a", 0, 0, 0], ["Zn", "1c", 0.5, 0.5, 0], ["Ga", "2e", 0, 0.5, 0.5]], "relaxed_in": "r²SCAN", "starting_structure": "a calculated one from the Alexandria database"}, "ground_state": {"method": "r²SCAN", "program": "dft", "energy_above_hull_meV_per_atom": 95, "magnetic_order": "none"}, "notes_on_the_results": {"notes": ["By Löwdin's projections, Ga's p orbital along the axis of Vzz holds 0.74 electrons, and the two across it 0.85 each on average. These counts move charge from anions to cations, so they compare only between sites with like neighbours, and to about 0.03 electron. In our tests an imbalance of under 0.2 electron followed the gradient poorly.", "At Nb and Zn, a coarser mesh of k-points may change the gradient by up to a quarter, or by 0.04 × 10²¹ V/m² where it is small."]}, "run_times": {"this_property": ["r²SCAN single point with electric field gradients (4 atoms, 15,680 k-points): 17 s on 16 vCPUs (Intel Xeon).", "r²SCAN single point with electric field gradients (4 atoms, 6,300 k-points): 44 s on 4 vCPUs (Intel Xeon).", "r²SCAN single point (4 atoms, 3,528 k-points): 25 s on 4 vCPUs (Intel Xeon).", "Together these used 9.1 vCPU-minutes."]}}